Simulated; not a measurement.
{"formula": "C24H18BrCo2KO8", "space_group": "P-1", "property": "band gap", "method": {"name": "HSE06, without phonons or spin–orbit coupling, but for the values that name the coupling", "program": "dft", "known_error": "In our tests on eight compounds of Cr, Fe, Co or Ni without moments, HSE06's gap was always wider than the measured one, by 0.5 to 2.3 eV, about as much as it lay above plain r²SCAN's."}, "notes": ["If this gap lies between the filled and the empty d levels of Co, HSE06 may overstate it, since in pyrite it sets such levels over 1 eV farther apart than GW does (Zhang and Jiang, 2021, Front. Chem. 9, 747972).", "The change that spin–orbit coupling makes to the gap is from HSE06 made self-consistent with it.", "Coordinates of k are in the reciprocal axes of the conventional cell."], "structure": {"cell": {"a": 5.896, "b": 7.876, "c": 12.57, "alpha": 77.85, "beta": 80.49, "gamma": 73.7}, "sites": [["K", "1a", 0, 0, 0], ["Co", "2i", 0.177, 0.2967, 0.2863], ["H", "2i", 0.0326, 0.9753, 0.7245], ["H", "2i", 0.0965, 0.6016, 0.8876], ["H", "2i", 0.1503, 0.6171, 0.3513], ["H", "2i", 0.1779, 0.7831, 0.5562], ["H", "2i", 0.2101, 0.2654, 0.5056], ["H", "2i", 0.2377, 0.4306, 0.7109], ["H", "2i", 0.409, 0.8884, 0.6221], ["H", "2i", 0.4561, 0.1884, 0.9264], ["H", "2i", 0.4716, 0.5219, 0.7822], ["C", "2i", 0.0029, 0.1594, 0.4109], ["C", "2i", 0.0142, 0.4442, 0.1549], ["C", "2i", 0.0608, 0.4642, 0.7539], ["C", "2i", 0.0795, 0.0623, 0.322], ["C", "2i", 0.1436, 0.562, 0.2804], ["C", "2i", 0.2075, 0.187, 0.4449], ["C", "2i", 0.2671, 0.4145, 0.1328], ["C", "2i", 0.3331, 0.0298, 0.301], ["C", "2i", 0.3458, 0.4869, 0.2109], ["C", "2i", 0.4105, 0.1075, 0.3769], ["C", "2i", 0.4293, 0.3159, 0.05], ["C", "2i", 0.508, 0.0552, 0.7896], ["O", "2i", 0.2922, 0.0655, 0.7985], ["O", "2i", 0.3232, 0.2566, 0.9884], ["O", "2i", 0.3547, 0.7036, 0.9564], ["O", "2i", 0.3866, 0.8897, 0.1482], ["Br", "1h", 0.5, 0.5, 0.5]], "relaxed_in": "r²SCAN+rVV10", "starting_structure": "a measured one from the Crystallography Open Database"}, "values": {"band_gap_eV": 3.23, "gap_type": "direct", "valence_top_at": "zone-boundary point k = (0.5, 0, 0)", "conduction_bottom_at": "zone-boundary point k = (0.5, 0, 0)", "least_direct_gap_eV": 3.23, "band_gap_with_spin_orbit_eV": 3.11, "least_direct_gap_with_spin_orbit_eV": 3.11}, "ground_state": {"method": "r²SCAN+rVV10", "program": "dft", "energy_above_hull_meV_per_atom": 212, "band_gap_eV": 2.14, "magnetic_order": "none"}, "run_times": {"this_property": ["HSE06 single point with band energies (54 atoms, 18 k-points, bands at 6 k-points): 41 s on 32 vCPUs (AMD EPYC).", "HSE06 single point with band energies (54 atoms, 8 k-points, bands at 4 k-points): 35 s on 16 vCPUs (AMD EPYC).", "r²SCAN+SOC single point with band energies (54 atoms, 18 k-points, with a search for the band edges over many further k-points): 48 s on 16 vCPUs (AMD EPYC).", "HSE06+SOC single point (54 atoms, 8 k-points): 2.4 min on 16 vCPUs (AMD EPYC).", "r²SCAN single point, 2 runs (54 atoms): 13 s (18 k-points) and 30 s (96 k-points) on 16 vCPUs (AMD EPYC).", "r²SCAN single point with band energies, 2 runs (54 atoms, 18 k-points): 18 s (bands at 24 k-points) and 37 s (bands at 109 k-points) on 16 vCPUs (AMD EPYC).", "Together these used 1.8 vCPU-hours."]}}